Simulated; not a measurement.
{"material": "amorphous SiO₂/largely crystalline HfO₂ with an oxide layer of 75% Pr and 25% P", "family": "dipole layers between amorphous silica and largely crystalline hafnia", "design": {"dopant": "Pr", "codopant": "P", "share": 25}, "added_cations_1e14_per_cm2": {"P": 1.81, "Pr": 5.44}, "method": "Learned potentials made this structure. NEP89 quenched the two films, and PET-MAD relaxed them, and then, with every mass set to 25 u, melted the middle of the stack at 5000 K, held it at 3200 K for 4.5 ps, cooled it to 1400 K in 9 ps and then to 100 K, and relaxed it. r²SCAN in our DFT code at 500 eV (PAW, Γ point, dipole correction) then relaxed it for up to 12 steps, towards 0.12 eV/Å. Atoms tagged 0 stayed where the potentials put them, and those tagged 2 moved as one body. The undoped stacks' and crystalline oxides' values were calculated beforehand in our DFT code, with the same PAW files. A threshold shift is the vacuum step of a blank, which is the same stack with a layer of HfO₂, less this stack's. The learned potential is poor for open 4f shells, so it melted La in place of Pr, and only the DFT relaxation tells the two apart. There Pr is trivalent, with its 4f electrons held in the core, so their levels are left out of the gap. In trials with P alone, no chain of bonds joined the silica to the hafnia in 3 of 16 cells. The shift of such a cell is that of two separate faces with the oxide between them, and not of a bonded gate stack.", "check_against_measurements": "This method missed its check: for six elements, differences between mean shifts were 0.32 V off, where 0.25 was allowed and predicting no change gives 0.44. That supports a large change's direction, and not its size. The other quantities are unchecked. No measured shift was compared for P. No measured shift was compared for Pr.", "limits": "There is no silicon channel, gate metal or fixed charge, and the layer was put at the interface by hand. The potentials have no explicit long-range electrostatics. PET-MAD's energies favour large dipoles more than r²SCAN's do, so it probably exaggerates differences between layers. The slab's free faces can set its gap. The melt's height is fixed by an assumed volume for each oxide, which the added thickness mostly repeats.", "note": "This is one small glass. Its step scatters from glass to glass by 0.6 to 1.2 V, depending on the layer, so only the mean of many is a prediction. A state's shares are as our DFT code divides it among the atoms, and another division would give other shares.", "caution": "Some of these results are doubtful; see the notes after them.", "zero_of_the_shifts": "The blank only adds HfO₂ to HfO₂, which should shift nothing, yet its vacuum step lies 0.26 ± 0.05 V from that of the stack with no layer, for an unknown cause. So the zero of these shifts is unsure by about that much, and those from the blank were mostly more negative than the measured ones.", "threshold_shift_of_all_cells_V": {"mean": -0.484, "standard_error": 0.085, "cells": 127, "mean_from_the_stack_with_no_layer": -0.223}, "r2SCAN": {"vacuum_step_hafnia_less_silica_eV": -1.357, "slab_gap_eV": 3.955, "highest_filled_state_shares": {"O": 0.92, "Si": 0.0, "Hf": 0.01, "P": 0.0, "Pr": 0.07}, "lowest_empty_state_shares": {"O": 0.4, "Si": 0.0, "Hf": 0.6, "P": 0.0, "Pr": 0.01}, "threshold_shift_V": -0.501, "largest_force_left_eV_per_angstrom": 0.591, "dopants": {"P": {"effective_coordination_number": 3.91, "oxygen_bond_angstrom": 1.536, "share_of_its_oxygens_on_Si": 0.25, "share_of_its_oxygens_on_Hf": 0.12}, "Pr": {"effective_coordination_number": 5.28, "oxygen_bond_angstrom": 2.383, "share_of_its_oxygens_on_Si": 0.35, "share_of_its_oxygens_on_Hf": 0.54}}, "Si_O_Si_bridges": 43, "oxygens_on_one_Si": 10, "O_O_bonds": 0}, "structure_from_the_learned_potentials": {"cell_angstrom": [10.5, 10.5, 30.0], "elements": "O O Si O Si O O O O O Si Si O O O O O O O Si O O Si O O O O O Si O O O O Si O Si O Si O O Si O O O Si O O O Si O Si Si Si Si Si O O O O O O O O O Si Si Si Si O Si O Si Hf O O O Hf Hf O O O O O O Hf Hf O O O O O O O O O O O O O O O Hf Hf O O Hf Hf O O Hf Hf O O O Hf O O Hf Hf Hf O Hf O O O O O Hf O O Hf Hf O Hf O O O O Hf Hf O O Hf Hf O O P O O O O Pr O P Pr Pr O O O O O Pr Pr O Pr O", "tags": "0001001101111000001110110011010100000101011001001011111111001111100000001122122121212221211112212222221121111222212211221121211222112111121211121111111111111111111111", "positions_angstrom": [[3.497, 2.172, 6.406], [4.709, 10.22, 8.734], [0.591, 2.062, 8.768], [7.439, 2.553, 9.32], [2.102, 1.363, 6.417], [1.678, 7.81, 5.309], [0.738, 2.262, 10.385], [4.142, 3.321, 12.26], [9.574, 1.588, 8.425], [8.51, 0.55, 10.702], [7.128, 4.041, 9.766], [9.521, 5.228, 11.452], [6.052, 3.974, 10.946], [1.025, 2.388, 5.751], [9.637, 4.157, 6.5], [4.038, 8.484, 5.961], [7.383, 0.137, 8.376], [5.687, 0.768, 6.567], [4.529, 7.894, 11.078], [3.521, 4.756, 11.746], [10.406, 6.106, 10.395], [10.448, 8.305, 9.042], [4.455, 1.021, 9.693], [8.395, 4.698, 10.436], [1.365, 6.654, 7.689], [8.922, 6.267, 8.12], [8.188, 7.558, 10.32], [2.31, 7.773, 9.97], [2.509, 8.99, 6.067], [8.1, 9.012, 12.466], [2.26, 10.498, 5.541], [3.043, 0.794, 10.382], [4.19, 7.248, 8.337], [8.236, 1.189, 9.244], [9.948, 6.637, 5.774], [6.011, 10.142, 7.708], [7.526, 5.428, 6.08], [3.782, 7.069, 9.888], [5.747, 3.474, 6.481], [4.448, 8.263, 13.77], [4.978, 2.168, 7.021], [8.914, 6.315, 12.501], [10.113, 3.916, 12.167], [4.911, 2.234, 8.664], [9.001, 5.64, 6.628], [6.467, 6.993, 12.446], [5.216, 6.1, 6.441], [1.629, 1.094, 7.965], [0.982, 3.092, 11.806], [0.963, 3.523, 8.128], [4.888, 7.304, 12.569], [9.467, 7.053, 9.426], [3.17, 9.062, 17.394], [5.572, 2.714, 11.81], [7.923, 7.491, 11.945], [3.829, 5.496, 10.309], [2.224, 4.312, 15.381], [1.474, 2.008, 12.876], [6.573, 4.87, 8.534], [2.074, 9.091, 7.619], [2.042, 3.125, 18.598], [5.448, 1.318, 11.003], [3.999, 5.908, 12.829], [4.227, 10.298, 17.369], [8.952, 10.355, 12.101], [6.244, 4.941, 6.927], [4.938, 7.596, 6.969], [1.471, 7.997, 8.615], [6.199, 8.6, 7.241], [1.042, 6.544, 6.09], [1.518, 5.007, 5.806], [0.704, 3.779, 6.526], [9.729, 9.203, 20.628], [8.053, 2.679, 20.946], [6.354, 6.582, 22.876], [9.854, 4.059, 22.686], [6.329, 3.868, 20.555], [8.104, 5.466, 23.168], [8.1, 9.345, 24.622], [8.072, 10.482, 21.058], [6.354, 4.057, 22.684], [8.118, 5.232, 21.046], [2.854, 6.581, 22.878], [6.297, 0.381, 14.244], [4.603, 5.467, 23.168], [1.102, 0.219, 23.154], [8.107, 6.906, 24.688], [9.649, 10.347, 18.975], [9.853, 1.338, 22.868], [1.195, 6.765, 17.123], [9.722, 2.42, 19.041], [10.415, 7.635, 19.652], [4.554, 2.812, 20.216], [4.601, 9.346, 24.626], [4.604, 6.906, 24.691], [2.887, 5.602, 19.193], [6.351, 9.309, 22.672], [4.602, 4.092, 24.637], [9.854, 6.584, 22.866], [4.601, 1.65, 24.683], [9.854, 9.312, 22.671], [6.354, 8.056, 24.259], [4.793, 6.372, 18.844], [2.983, 0.795, 19.453], [2.854, 9.307, 22.672], [8.151, 6.529, 19.399], [9.846, 3.794, 20.603], [4.688, 2.362, 17.075], [6.594, 5.15, 18.958], [1.102, 5.466, 23.167], [9.854, 8.054, 24.253], [1.104, 4.093, 24.639], [1.103, 1.65, 24.685], [1.012, 0.835, 17.241], [2.854, 8.055, 24.259], [2.852, 1.333, 22.867], [9.708, 5.093, 18.979], [1.003, 1.36, 19.171], [9.853, 2.8, 24.266], [6.353, 2.799, 24.264], [4.754, 10.489, 21.044], [4.866, 1.333, 18.744], [8.102, 4.092, 24.64], [2.184, 8.934, 18.684], [2.852, 4.057, 22.683], [6.441, 7.629, 18.967], [4.358, 8.097, 20.222], [4.602, 0.217, 23.152], [1.098, 6.905, 24.688], [6.353, 1.334, 22.87], [8.118, 1.275, 19.485], [2.762, 3.901, 20.422], [8.103, 1.65, 24.687], [3.006, 9.575, 20.525], [1.036, 10.283, 20.938], [7.647, 2.25, 15.282], [1.038, 5.202, 20.958], [1.102, 9.345, 24.625], [0.941, 6.109, 18.926], [8.103, 0.22, 23.153], [6.472, 10.483, 18.982], [8.064, 7.992, 20.786], [6.243, 9.052, 20.457], [2.853, 2.799, 24.262], [8.747, 7.424, 17.588], [7.11, 7.636, 15.692], [7.285, 1.51, 14.037], [8.545, 0.958, 13.286], [4.151, 7.759, 17.334], [6.682, 2.54, 18.795], [2.368, 9.055, 15.982], [2.475, 2.42, 16.307], [8.261, 5.467, 16.097], [8.45, 6.97, 16.097], [2.125, 10.483, 12.183], [6.515, 3.933, 16.774], [0.005, 10.018, 12.119], [1.09, 2.659, 20.878], [9.585, 7.622, 15.315], [1.971, 4.384, 11.672], [4.756, 5.356, 17.047], [2.947, 6.27, 15.626], [5.582, 9.19, 15.622], [4.754, 5.253, 20.936], [0.179, 8.985, 17.003], [6.605, 2.548, 13.052]]}, "structure_after_r2SCAN": {"cell_angstrom": [10.5, 10.5, 30.0], "elements": "O O Si O Si O O O O O Si Si O O O O O O O Si O O Si O O O O O Si O O O O Si O Si O Si O O Si O O O Si O O O Si O Si Si Si Si Si O O O O O O O O O Si Si Si Si O Si O Si Hf O O O Hf Hf O O O O O O Hf Hf O O O O O O O O O O O O O O O Hf Hf O O Hf Hf O O Hf Hf O O O Hf O O Hf Hf Hf O Hf O O O O O Hf O O Hf Hf O Hf O O O O Hf Hf O O Hf Hf O O P O O O O Pr O P Pr Pr O O O O O Pr Pr O Pr O", "tags": "0001001101111000001110110011010100000101011001001011111111001111100000001122122121212221211112212222221121111222212211221121211222112111121211121111111111111111111111", "positions_angstrom": [[3.497, 2.172, 6.406], [4.709, 10.22, 8.734], [0.591, 2.062, 8.768], [7.39, 2.525, 9.261], [2.102, 1.363, 6.417], [1.678, 7.81, 5.309], [0.74, 2.241, 10.373], [4.286, 3.523, 12.465], [9.574, 1.588, 8.425], [8.519, 0.63, 10.732], [7.146, 4.013, 9.739], [9.536, 5.191, 11.401], [6.099, 4.0, 10.947], [1.025, 2.388, 5.751], [9.637, 4.157, 6.5], [4.038, 8.484, 5.961], [7.383, 0.137, 8.376], [5.687, 0.768, 6.567], [4.475, 8.092, 10.994], [3.573, 4.852, 11.752], [10.413, 6.117, 10.384], [10.448, 8.305, 9.042], [4.453, 1.023, 9.721], [8.497, 4.557, 10.349], [1.365, 6.654, 7.689], [8.922, 6.267, 8.12], [8.173, 7.553, 10.22], [2.284, 7.731, 9.968], [2.509, 8.99, 6.067], [8.014, 9.035, 12.293], [2.26, 10.498, 5.541], [3.066, 0.782, 10.447], [4.19, 7.248, 8.337], [8.236, 1.189, 9.244], [9.948, 6.637, 5.774], [6.011, 10.142, 7.708], [7.526, 5.428, 6.08], [3.796, 7.128, 9.879], [5.747, 3.474, 6.481], [4.439, 8.48, 13.622], [4.978, 2.168, 7.021], [8.792, 6.253, 12.38], [10.237, 3.947, 12.136], [4.911, 2.234, 8.664], [9.001, 5.64, 6.628], [6.387, 6.98, 12.18], [5.216, 6.1, 6.441], [1.629, 1.094, 7.965], [1.074, 3.104, 11.726], [0.963, 3.523, 8.128], [4.894, 7.496, 12.453], [9.48, 7.052, 9.405], [2.836, 9.694, 16.313], [5.612, 2.786, 11.861], [7.87, 7.49, 11.825], [3.942, 5.579, 10.326], [1.923, 4.88, 14.382], [1.594, 2.051, 12.837], [6.573, 4.87, 8.534], [2.074, 9.091, 7.619], [1.76, 3.628, 17.524], [5.423, 1.407, 11.049], [3.946, 6.128, 12.751], [3.933, 10.875, 16.286], [8.938, 10.354, 12.091], [6.244, 4.941, 6.927], [4.938, 7.596, 6.969], [1.471, 7.997, 8.615], [6.199, 8.6, 7.241], [1.042, 6.544, 6.09], [1.518, 5.007, 5.806], [0.704, 3.779, 6.526], [9.458, 9.77, 19.559], [7.799, 3.196, 19.841], [6.102, 7.138, 21.81], [9.602, 4.615, 21.62], [6.094, 4.392, 19.509], [7.852, 6.023, 22.102], [7.847, 9.902, 23.556], [7.792, 11.059, 19.943], [6.102, 4.614, 21.618], [7.865, 5.76, 20.018], [2.601, 7.138, 21.812], [6.258, 0.453, 14.194], [4.351, 6.024, 22.102], [0.85, 0.775, 22.088], [7.854, 7.463, 23.622], [9.338, 10.807, 17.832], [9.6, 1.895, 21.802], [0.924, 7.422, 16.214], [9.487, 2.916, 17.986], [10.126, 8.134, 18.723], [4.295, 3.404, 19.149], [4.349, 9.903, 23.56], [4.351, 7.462, 23.625], [2.608, 6.097, 18.156], [6.098, 9.866, 21.607], [4.349, 4.649, 23.571], [9.601, 7.141, 21.8], [4.349, 2.207, 23.617], [9.602, 9.869, 21.605], [6.102, 8.613, 23.193], [4.499, 6.88, 17.961], [2.752, 1.401, 18.432], [2.601, 9.864, 21.606], [7.914, 7.055, 18.411], [9.589, 4.282, 19.561], [4.444, 2.991, 15.995], [6.375, 5.699, 17.938], [0.85, 6.023, 22.101], [9.602, 8.611, 23.187], [0.852, 4.649, 23.573], [0.85, 2.207, 23.619], [0.77, 1.333, 16.129], [2.601, 8.612, 23.193], [2.6, 1.89, 21.801], [9.451, 5.613, 17.993], [0.759, 1.862, 18.019], [9.601, 3.357, 23.2], [6.101, 3.356, 23.198], [4.514, 11.052, 19.974], [4.59, 1.921, 17.614], [7.85, 4.649, 23.575], [1.815, 9.647, 17.595], [2.599, 4.614, 21.617], [6.165, 8.204, 17.862], [4.095, 8.666, 19.203], [4.349, 0.774, 22.086], [0.846, 7.462, 23.622], [6.1, 1.89, 21.804], [7.86, 1.81, 18.315], [2.441, 4.341, 19.34], [7.85, 2.207, 23.621], [2.734, 10.165, 19.449], [0.762, 10.83, 19.867], [7.688, 2.237, 15.318], [0.791, 5.713, 19.926], [0.85, 9.902, 23.559], [0.658, 6.644, 17.952], [7.851, 0.777, 22.087], [6.193, 10.968, 17.804], [7.764, 8.563, 19.735], [5.977, 9.639, 19.413], [2.601, 3.356, 23.196], [8.494, 7.906, 16.589], [6.96, 7.448, 14.699], [7.296, 1.525, 14.056], [8.564, 0.899, 13.366], [3.759, 8.356, 16.486], [6.385, 3.096, 17.761], [2.052, 9.597, 14.877], [2.242, 2.924, 15.153], [8.454, 5.65, 15.345], [8.401, 7.145, 15.168], [2.166, 10.364, 12.311], [6.309, 4.519, 15.8], [-0.016, 10.017, 12.192], [0.82, 3.158, 19.825], [9.444, 7.926, 14.385], [2.109, 4.31, 11.462], [4.56, 5.993, 16.118], [2.722, 6.82, 14.818], [5.811, 9.206, 15.647], [4.576, 5.865, 19.884], [-0.15, 9.531, 15.92], [6.715, 2.613, 13.061]]}, "notes_on_the_results": {"known_limit": "Where our DFT code holds a lanthanide's 4f shell in the core, it uses pslibrary's PAW files with an added f projector. That projector was set by agreement with VASP, so a repeat in VASP isn't wholly independent. "}, "run_times": ["melt and quench of 2 cells with the learned potential PET-MAD, 64 runs (166 atoms): 2,110 to 5,185 s each on 4 vCPUs (AMD EPYC, Intel Xeon).", "r²SCAN relaxation in our DFT code, 127 runs (166 atoms): 153 to 1,042 s each on 16 vCPUs (AMD EPYC, Intel Xeon).", "HSE06 single point in our DFT code, 4 runs (166 atoms): 473 to 722 s each on 16 vCPUs (AMD EPYC)."]}